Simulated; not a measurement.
{"formula": "LiEuBO3", "space_group": "C2/m", "property": "orbital make-up of the electronic states", "method": {"name": "r²SCAN, with Löwdin's projections of the states", "program": "our DFT code", "known_error": "In our tests on 61 crystals, our DFT code and VASP agreed within 0.05 eV on a centre and 1 point on a share nine times in ten, but another choice of orbitals often changes a share by 10 to 60% of itself, and typically moves a centre by 0.1 eV, or by 0.3 for an early metal's d and 0.7 for a metal's p."}, "notes": ["Our DFT code projects the states on free atoms' orbitals, made orthogonal by Löwdin's method, and our own script averages over energy, so counts and shares are approximate.", "A shell's centre is the mean energy of the middle 80% of its filled states, over all its element's atoms, and its marks are the means around their 10% and 90% points. Its count includes its share of the bonds, so a formally empty shell has one too.", "What a shell has below the lowest energy that is counted, as in the 2s bands of N, O and F, is left out, so its count can be short.", "Energies are from the Fermi level, and states are counted down to −12 eV. A shell may have gaps between its marks, so its centre is a mean and needn't be a level. Weight in a distant band can pull a mark far out, and the centre too.", "Densities of states are of both spins, and are converged to about 5%, except beside narrow peaks and in dips. Those at the Fermi level are averaged over about 0.1 eV, so beside a steep edge they take in its tail.", "The rest of the states lies in shells that aren't named, such as most elements' outer s, or in no orbital, as between the atoms. Most metals' empty p shells aren't projected on, so their neighbours' counts and shares take in part of that weight.", "The d shell of Eu is wide enough to take in part of the neighbours' states, so its weight in the filled states and at the Fermi level can be too high.", "These states are calculated without spin–orbit coupling, which would split Eu 4f.", "The remaining notes are on the crystal's structure and ground state.", "r²SCAN can make the volume of a compound of divalent Eu 5% too small.", "r²SCAN can choose the wrong magnetic order in a metal."], "caution": "Some of these results are doubtful; see the notes after them.", "structure": {"cell": {"a": 8.89, "b": 5.21, "c": 5.719, "beta": 99.64}, "sites": [["Li", "2a", 0, 0, 0], ["Li", "2c", 0, 0, 0.5], ["Eu", "4i", 0.3344, 0, 0.2613], ["B", "4i", 0.332, 0, 0.7492], ["O", "4i", 0.1956, 0, 0.8356], ["O", "8j", 0.0997, 0.2722, 0.2995]], "relaxed_in": "r²SCAN", "starting_structure": "a calculated one, made by putting other elements into a structure from the Materials Project or the Crystallography Open Database and relaxing it with the learned potential PET-OMat"}, "values": {"filled_shells": {"Eu 5d": {"electrons_per_atom": 0.9, "centre_eV": -7.02, "lower_mark_eV": -9.5, "upper_mark_eV": -4.5}, "Eu 4f": {"electrons_per_atom": 7.0, "centre_eV": -0.34, "lower_mark_eV": -0.5, "upper_mark_eV": -0.2}, "B 2p": {"electrons_per_atom": 1.1, "centre_eV": -8.6, "lower_mark_eV": -9.3, "upper_mark_eV": -7.7}, "O 2p": {"electrons_per_atom": 4.9, "centre_eV": -6.91, "lower_mark_eV": -9.6, "upper_mark_eV": -5.2}}, "states_at_the_fermi_level_per_eV_per_atom": 0.029, "mean_states_per_eV_per_atom_in_ranges_from_the_fermi_level": {"−1.5 to 0 eV": 0.78, "−0.3 to 0 eV": 1.3, "0 to 0.3 eV": 0.016, "0 to 1.5 eV": 0.11}, "shares_at_the_fermi_level_percent": {"Eu 4f": 93, "O 2p": 3, "Eu 5d": 2, "the rest": 2}, "states_at_the_fermi_level_per_eV_per_atom_of_its_element": {"Eu 5d": 0.004, "Eu 4f": 0.16, "B 2p": 0.0, "O 2p": 0.002}}, "ground_state": {"method": "r²SCAN", "program": "our DFT code", "energy_above_hull_meV_per_atom": 39, "magnetic_order": "ferromagnetic", "kind_of_order_is_decided_in_this_method": false}, "notes_on_the_results": {"notes": ["Averaged over about 0.1 eV, the curve that gives the ranges' means has 0.096 at its own Fermi level, so the figures at the Fermi level depend much on how the states are smeared and sampled.", "Within 1.5 eV of the Fermi level the density of states, per eV and atom and averaged over about 0.1 eV, is highest (3.81) at −0.35 eV. It stays above half of that from −0.47 to −0.23 eV. Unaveraged, it is under 0.002, as in a gap or a very light band, from about −4.47 to −0.58 eV.", "The remaining notes are on the crystal's structure and ground state.", "The crystal lies 39 meV per atom above another structure of this formula, one built by analogy with a form of LiSrBO₃, in space group P2_1/c.", "Going by its formulas, the lowest mixture of competing phases holds more trivalent Eu than the crystal does. r²SCAN binds that ion too weakly, and so puts the crystal too low against that mixture.", "The magnetic order is undecided, since the lowest states are too close to rank with confidence.", "The gap depends on the order: in r²SCAN and on the same k-points, another state, with opposed spins and no net moment, has a gap of 0.25 eV.", "r²SCAN puts europium's filled 4f states too high, which often closes a gap, and then makes its magnetic order unreliable. In that functional the crystal's electrons nearly fill whole bands, so the real one may well be a semiconductor."]}, "run_times": {"this_property": ["Our DFT code, r²SCAN single point with density of states (12 atoms, 448 k-points, 2,700-point k-mesh for the density of states, spin-polarised): 44 s on 16 vCPUs (AMD EPYC)."]}}